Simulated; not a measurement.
{"formula": "ZnC4O4·2H2O", "space_group": "C2/c", "property": "band gap under pressure", "method": {"name": "r²SCAN, from cells of slightly less and more volume with the shape and atoms relaxed, at 0 K", "program": "dft", "known_error": "In our tests of r²SCAN on nine mostly stiff crystals without moments, the gap's dE/d ln V was on average 1.0 eV from the measured one and its dE/dP 7 meV per GPa, though a soft crystal's error per GPa can be many times that."}, "notes": ["The remaining notes are on the crystal's structure and ground state.", "The gap in r²SCAN is typically 20 to 30% too narrow, by our tests."], "caution": "Some of these results are doubtful; see the notes after them.", "values": {"gap_slope_with_pressure_meV_per_GPa": null, "gap_slope_with_log_volume_eV": null, "least_direct_gap_slope_with_log_volume_eV": null, "hydrostatic_bulk_modulus_GPa": 24.5}, "structure": {"cell": {"a": 13.133, "b": 7.17, "c": 7.753, "beta": 123.65}, "sites": [["Zn", "4c", 0.25, 0.25, 0], ["H", "8f", 0.0268, 0.1862, 0.941], ["H", "8f", 0.1388, 0.0782, 0.1329], ["C", "8f", 0.0417, 0.3716, 0.3401], ["C", "8f", 0.1397, 0.3817, 0.5564], ["O", "8f", 0.1068, 0.1293, 0.9952], ["O", "8f", 0.1257, 0.2876, 0.6797], ["O", "8f", 0.2301, 0.4824, 0.6057]], "relaxed_in": "r²SCAN", "starting_structure": "a measured one from the Crystallography Open Database"}, "ground_state": {"method": "r²SCAN", "program": "dft", "energy_above_hull_meV_per_atom": 222, "band_gap_eV": 4.21, "magnetic_order": "none"}, "notes_on_the_results": {"notes": ["With 2% less and more volume (steps of 0.02 in ln V), and the shape and atoms relaxed, the pressure changes by +0.49 and −0.49 GPa, which is a bulk modulus of 24.5 GPa. Each 1% of volume changes a by 0.01%, b by 1.09% and c by −0.11%, and the angles too.", "The r²SCAN gap changes by −94 meV when squeezed and by +43 meV when stretched. Those make no single slope. The squeezed side alone gives a dE/d ln V of 4.69 eV and the stretched side 2.15, and neither counts as a result.", "The least direct gap changes by −69 meV when squeezed and by +47 meV when stretched. Those make no single slope. The squeezed side alone gives a dE/d ln V of 3.44 eV and the stretched side 2.33, and neither counts as a result."]}, "run_times": {"this_property": ["r²SCAN relaxation in a fixed cell, 9 runs (30 atoms, 135 k-points): from 11 s (1 step) to 27 s (7 steps) on 16 vCPUs (AMD EPYC), summing to 2.8 min.", "r²SCAN single point with band energies, 3 runs (30 atoms, 36 k-points): from 7 s (bands at 52 k-points) to 10 s (bands at 51 k-points) on 16 vCPUs (AMD EPYC), summing to 27 s.", "Together these used 52 vCPU-minutes."]}}